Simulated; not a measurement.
{"material": "amorphous GeO₂", "defect": "W in place of Ge", "method": "These results are calculated by density functional theory, in the hybrid HSE06 unless a key names another functional. The film is modelled by 6 periodic cells, with no surface, which were chosen from 11 for a low energy and a wide gap. First the learned potential PET-MAD-S 1.6 quenched them from the melt at about 60 K/ps, with springs to keep hot anions from pairing. r²SCAN then aged each by keeping whichever of over 100 local disturbances lowered it, and r²SCAN+rVV10 relaxed it to zero stress. Plain r²SCAN then relaxed its atoms once more. Each site is a random Ge atom of a cell. The film only relaxes about the defect, and isn't melted or annealed with it, so an impurity that was there during growth may be bonded otherwise. Our plane-wave PAW DFT code relaxed each charge at fixed volume and spin, first in r²SCAN (500 eV) from distorted starts and from the neighbouring charges' structures, and then in HSE06 (450 eV) from the best of those, at the k-point (¼, ¼, ¼), with Γ too for the band edges. Spin–orbit coupling and zero-point motion are left out. Charged cells have Kumagai and Oba's correction, and vertical levels that of Gake et al., both in our own code, with the film's dielectric constants from perturbation theory in r²SCAN, at Γ in one to three of its cells. A carrier that is trapped away from the defect gets a point charge of its own, even in a neutral cell. Where such a neutral has one pair and no spin, the defect's point charge is shifted by the dipole of the ions' moves. With a distant carrier the correction is rough, and can be off by more than the error stated below.", "known_error": "In our tests, mostly on vacancies, H and main-group guests in oxides and nitrides, a site's thermodynamic level in HSE06 moved by 0.05 eV in VASP at the same structures (root mean square), by 0.2 in a cell four times as large, and by 0.2 with 60% more starts, which moved a mean of six sites by 0.1. Most hardly moved, and a few by 1 eV or more. Those starts moved HSE06's vertical levels by 0.4 eV, and formation energies in both HSE06 and r²SCAN by 0.2, apart from two sites in Si₃N₄. Where we compared them, HSE06's gaps of such cells lay from about 1.5 eV under measured ones (SiO₂ and AlN) to about 1 over (Nb₂O₅), so whether a level near an edge is in a real film's gap isn't settled.", "check_against_measurements": "In HSE06, eleven vertical levels in amorphous oxides were 0.9 eV from measured absorption, photoemission and detrapping energies (root mean square), which misses our bar of 0.6, though an absorption also has the attraction that these leave out. The error in a change was 1.2 eV, against 2.1 for predicting none. HSE06's thermodynamic levels in two silicate glasses failed against redox potentials in melts: under 80% of pairs were in order, and changes were worse than predicting none. A melt compensates each charge and these cells don't, and the errors follow the defect's charge, by about 1 eV for each unit.", "definitions": "A level is the Fermi level at which two relaxed charges are equal in energy, whatever barrier lies between them. A vertical level keeps the atoms of its first charge, and has no attraction between electron and hole. Each method's edges are its own highest filled and lowest empty levels of the same cell with nothing added. They can be tail states, and they and the film's own traps can lie on the miscoordinated atoms that a fast quench leaves. U is the level at which a charge gains an electron less that at which it loses one. It is given only at sites where every carrier is on or beside the defect, and the spin on the W changes in both steps with no bond between anions made or broken, so its mean needn't be the difference of the mean levels. A carrier counts as spread if under about half of it lies in a sphere of 15 atoms' volume. So small a cell can't hold a shallow, hydrogen-like state. A state with no unpaired electron is spin-restricted. Some vertical levels' final states were also tried with two unpaired electrons, of parallel or opposed spins, and the lowest that is on or beside the defect counts. Each method has its own state of each charge, which is the lowest that it found before any correction, except that one with a spread carrier has to be 0.7 eV lower to count, and one with a carrier trapped elsewhere 0.5 eV. Charges that weren't tried can be lower, as the film itself can trap further carriers. A bond is any contact within 0.45 Å of the covalent radii's sum that no third atom bridges at over 80°. But two cations, or two anions, that have two N or O neighbours in common count as bonded only if they share a filled orbital near the gap. Formation energies have the Fermi level at the method's own valence edge, and exchange atoms with bcc W and Ge. They leave out what the glass itself gained, where undoing the defect shows a gain. If the W held all the change, its formal valence would be the charge plus 4. An atom's spin or share is that in its Voronoi cell. Where a state lists contacts between the film's cations, two that have an N or O neighbour in common appear only if they share a filled orbital near the gap. A real bond can be missing from that list.", "charges_tried": ["+2", "+1", "0", "−1"], "site": "2 of 6", "place_angstrom": [0.87, 13.34, 2.28], "bonds_of_the_Ge_that_was_there_in_r2scan": "O at 1.74, O at 1.75, O at 1.77, O at 1.77 Å", "the_host_cells_atoms_by_number_of_bonds_in_r2scan": {"Ge": {"4": 36}, "O": {"2": 72}}, "structure_before_relaxing_made_from_the_r2scan_host": {"lattice_angstrom": [[11.994, -0.055, -0.457], [-0.064, 13.009, -0.021], [-0.457, 0.013, 11.754]], "positions_angstrom": {"Ge1": [7.3, 2.34, 7.74], "Ge2": [1.09, 11.44, 0.11], "Ge3": [5.47, 3.15, 1.85], "Ge4": [3.83, 7.28, 7.82], "Ge5": [9.53, 8.63, 2.75], "Ge6": [8.11, 8.25, 7.25], "Ge7": [3.83, 7.45, 4.79], "Ge8": [6.72, 4.62, 4.1], "Ge9": [0.98, 6.2, 7.11], "Ge10": [3.81, 0.71, 3.23], "Ge11": [1.48, 1.6, 10.77], "Ge12": [1.47, 12.85, 5.11], "Ge13": [7.43, 9.04, 10.18], "Ge14": [3.12, 9.73, 11.31], "Ge15": [3.67, 4.79, 3.41], "Ge16": [11.74, 3.31, 0.39], "Ge17": [9.01, 2.86, 5.45], "Ge18": [10.55, 12.72, -0.31], "Ge19": [7.4, 6.18, 11.47], "Ge20": [8.37, 11.04, 0.94], "Ge21": [4.8, 7.33, 10.65], "Ge22": [1.98, 1.33, 7.74], "Ge23": [4.63, 1.23, 11.28], "Ge24": [10.37, 5.74, 1.64], "Ge25": [10.98, 8.35, 5.73], "Ge26": [3.99, 10.48, 8.29], "Ge27": [5.05, 0.28, 8.36], "Ge28": [9.55, 2.2, 9.81], "Ge29": [11.16, 3.31, 3.51], "Ge30": [7.72, 5.34, 8.5], "Ge31": [1.89, 3.65, 5.6], "Ge32": [5.19, 11.58, 1.57], "Ge33": [1.78, 9.92, 6.02], "Ge34": [10.55, 4.41, 7.74], "Ge35": [6.94, 7.78, 4.35], "O36": [7.86, 2.24, 9.4], "O37": [2.5, 1.13, 2.12], "O38": [5.7, 6.48, 11.89], "O39": [-1.41, 2.97, 9.07], "O40": [10.24, 8.97, 4.3], "O41": [6.8, 4.12, 2.42], "O42": [7.4, 3.29, 4.96], "O43": [4.49, 12.12, 3.08], "O44": [7.03, 4.07, 7.52], "O45": [4.67, 12.85, 0.51], "O46": [6.0, 2.44, 0.37], "O47": [1.86, 9.96, -0.32], "O48": [9.89, 4.22, 6.12], "O49": [8.22, 7.65, 10.91], "O50": [9.85, 2.27, 4.05], "O51": [0.22, 9.52, 6.7], "O52": [3.33, 0.41, 8.34], "O53": [7.82, 8.27, 2.91], "O54": [1.02, 1.81, 9.09], "O55": [7.39, 8.74, 5.74], "O56": [11.37, 11.22, -0.68], "O57": [2.59, 8.61, 5.21], "O58": [0.21, 3.27, 5.37], "O59": [2.58, 3.56, 4.01], "O60": [3.15, 2.06, 10.89], "O61": [9.46, 5.46, 8.6], "O62": [4.46, 10.11, 1.01], "O63": [5.26, 8.08, 3.99], "O64": [5.27, 11.62, 7.91], "O65": [11.98, 2.78, 2.06], "O66": [4.09, 4.27, 1.8], "O67": [0.99, 0.32, 6.7], "O68": [3.06, 6.42, 3.59], "O69": [5.6, 0.65, 9.97], "O70": [11.61, 5.08, 0.57], "O71": [0.65, 2.89, 11.63], "O72": [2.58, 10.77, 7.31], "O73": [4.51, 8.89, 7.85], "O74": [4.41, 6.71, 6.28], "O75": [2.59, 2.71, 6.87], "O76": [0.31, 13.44, 3.92], "O77": [5.04, 4.74, 4.51], "O78": [6.9, 11.31, 1.81], "O79": [9.74, 2.93, 11.39], "O80": [2.06, 7.32, 7.94], "O81": [3.62, 10.73, 9.97], "O82": [7.93, 9.41, 8.55], "O83": [9.83, 8.08, 7.01], "O84": [5.72, 8.79, 10.31], "O85": [9.55, 10.11, 1.82], "O86": [4.5, 6.4, 9.18], "O87": [2.08, 5.3, 6.12], "O88": [3.26, 7.99, 11.12], "O89": [7.21, 6.86, 7.81], "O90": [7.19, 5.08, 10.13], "O91": [11.65, 13.74, 0.64], "O92": [10.46, 4.89, 3.18], "O93": [1.53, 11.14, 4.8], "O94": [1.25, 11.67, 1.85], "O95": [-2.0, 0.58, 10.39], "O96": [11.81, 6.82, 5.54], "O97": [8.61, 1.74, 6.73], "O98": [5.07, 1.9, 3.04], "O99": [8.75, 5.49, 1.02], "O100": [12.15, 5.08, 7.77], "O101": [1.73, 12.87, -0.7], "O102": [9.11, 12.6, 0.67], "O103": [3.1, 0.61, 4.83], "O104": [7.48, 6.12, 4.56], "O105": [7.74, 10.5, 11.05], "O106": [5.89, 1.41, 7.34], "O107": [10.54, 7.45, 1.95], "W108": [0.87, 13.34, 2.28]}}, "gap_in_hse06_ev": 5.3, "gap_in_r2scan_ev": 4.03, "levels": [{"charges": "+2/+1", "above_valence_edge_in_hse06_ev": 2.6, "below_conduction_edge_in_hse06_ev": 2.7, "above_valence_edge_in_r2scan_ev": 1.83}, {"charges": "+1/0", "above_valence_edge_in_hse06_ev": 2.72, "below_conduction_edge_in_hse06_ev": 2.58, "above_valence_edge_in_r2scan_ev": 1.8, "notes_on_hse06": ["Here a carrier lies mainly on the film's atoms beyond the defect's first neighbours at charge 0, in a trap that the film has anyway or that the defect made."]}, {"charges": "0/−1", "above_valence_edge_in_hse06_ev": 5.57, "below_conduction_edge_in_hse06_ev": -0.26, "above_valence_edge_in_r2scan_ev": 4.66, "notes_on_hse06": ["Here it lies above the conduction edge, so charge −1 is at best metastable.", "Here a carrier lies mainly on the film's atoms beyond the defect's first neighbours at charge 0 and −1, in a trap that the film has anyway or that the defect made."]}], "vertical_levels": [{"from_charge": "+2", "to_charge": "+1", "above_valence_edge_in_hse06_ev": 3.87, "below_conduction_edge_in_hse06_ev": 1.43}, {"from_charge": "+1", "to_charge": "+2", "above_valence_edge_in_hse06_ev": 1.39, "below_conduction_edge_in_hse06_ev": 3.91}, {"from_charge": "+1", "to_charge": "0", "above_valence_edge_in_hse06_ev": 5.36, "below_conduction_edge_in_hse06_ev": -0.06, "notes_on_hse06": ["Here it lies within the conduction band."]}], "states_in_hse06": [{"charge": "+2", "unpaired_electrons": 0, "lowest_of_the_charges_tried_at_fermi_levels": "below 2.60 eV", "formation_energy_in_r2scan_ev": -4.59, "correction_included_in_hse06_ev": 1.32, "bonds_of_the_added_W": "O at 1.77, O at 1.80, O at 1.80, O at 1.82, O at 2.20 Å", "unpaired_electrons_tried_in_either_method": [0], "starts": {"HSE06": 2, "r²SCAN": 8}, "largest_force_ev_per_angstrom": 0.026, "relaxed_positions_of_atoms_that_moved_over_0.15_angstrom": {"Ge10": [3.97, 0.71, 3.31], "Ge12": [1.6, 12.8, 5.23], "Ge18": [10.35, 12.63, -0.45], "O45": [4.71, 12.95, 0.64], "O47": [1.86, 9.99, -0.09], "O48": [9.99, 4.07, 6.04], "O58": [0.28, 3.1, 5.27], "O61": [9.48, 5.46, 8.44], "O65": [11.94, 2.59, 2.01], "O71": [0.71, 2.73, 11.83], "O72": [2.66, 10.86, 7.11], "O81": [3.36, 10.67, 9.89], "O82": [7.8, 9.49, 8.57], "O83": [9.81, 8.33, 7.09], "O87": [1.93, 5.36, 5.98], "O91": [11.43, 13.66, 0.56], "O94": [1.06, 11.91, 1.87], "O95": [-2.15, 0.53, 10.3], "O96": [11.66, 6.85, 5.67], "O101": [1.72, 12.95, -0.52], "W108": [0.75, 13.64, 2.26]}}, {"charge": "+1", "unpaired_electrons": 1, "carriers": "on or beside the defect", "lowest_of_the_charges_tried_at_fermi_levels": "above 2.60 eV and below 2.72 eV", "formation_energy_in_r2scan_ev": -2.75, "correction_included_in_hse06_ev": 0.39, "bonds_of_the_added_W": "O at 1.84, O at 1.85, O at 1.86, O at 1.88, O at 2.29, O at 2.33 Å", "atoms_with_most_spin": [{"atom": "W108", "spin": 0.71}], "other_minima": [{"uncorrected_energy_over_this_in_hse06_ev": 0.37, "unpaired_electrons": 1, "carriers": "some trapped elsewhere in the film"}], "unpaired_electrons_tried_in_either_method": [1], "starts": {"HSE06": 3, "r²SCAN": 9}, "largest_force_ev_per_angstrom": 0.012, "relaxed_positions_of_atoms_that_moved_over_0.15_angstrom": {"Ge2": [0.95, 11.43, 0.27], "Ge10": [4.01, 0.7, 3.41], "Ge16": [11.79, 3.46, 0.31], "Ge18": [10.32, 12.69, -0.33], "O37": [2.71, 1.12, 2.26], "O54": [0.99, 1.47, 9.23], "O59": [2.71, 3.5, 4.18], "O62": [4.28, 10.13, 1.05], "O65": [12.09, 2.73, 1.95], "O66": [4.1, 4.15, 1.91], "O75": [2.45, 2.76, 7.06], "O76": [0.54, 13.7, 4.0], "O78": [6.81, 11.11, 1.82], "O81": [3.47, 10.71, 9.95], "O91": [11.21, 13.61, 0.89], "O92": [10.49, 4.8, 3.06], "O94": [1.05, 11.77, 2.0], "O98": [5.26, 1.87, 3.17], "O101": [1.46, 13.19, 0.0], "O102": [8.83, 12.55, 0.52], "O103": [3.24, 0.58, 4.98], "W108": [0.86, 13.63, 2.17]}}, {"charge": "0", "unpaired_electrons": 0, "carriers": "some trapped elsewhere in the film", "lowest_of_the_charges_tried_at_fermi_levels": "above 2.72 eV", "formation_energy_in_r2scan_ev": -0.95, "correction_included_in_hse06_ev": 0.03, "bonds_of_the_added_W": "O at 1.68, O at 1.85, O at 1.89, O at 1.90, O at 1.92 Å", "trapped_pairs": [{"what": "a pair of electrons", "mainly_on": [{"atom": "Ge2", "share": 0.51, "from_the_added_atom_angstrom": 4.9, "bonds": "O at 1.79, O at 1.80 Å"}, {"atom": "O47", "share": 0.26, "from_the_added_atom_angstrom": 3.9, "bonds": "Ge at 1.72, Ge at 1.80 Å"}]}], "other_minima": [{"uncorrected_energy_over_this_in_hse06_ev": 1.62, "unpaired_electrons": 0, "carriers": "on or beside the defect"}], "unpaired_electrons_tried_in_either_method": [0, 2], "starts": {"HSE06": 2, "r²SCAN": 16}, "largest_force_ev_per_angstrom": 0.014, "relaxed_positions_of_atoms_that_moved_over_0.15_angstrom": {"Ge1": [7.55, 2.01, 7.68], "Ge2": [0.08, 9.34, -0.73], "Ge3": [5.65, 3.1, 2.02], "Ge4": [3.68, 7.26, 7.87], "Ge5": [9.44, 8.79, 2.75], "Ge8": [6.88, 4.73, 4.1], "Ge10": [4.18, 0.77, 3.47], "Ge11": [1.64, 2.07, 10.86], "Ge12": [1.69, 12.91, 5.11], "Ge13": [7.21, 8.93, 10.16], "Ge14": [2.82, 9.61, 11.54], "Ge15": [3.81, 4.8, 3.48], "Ge16": [11.81, 3.63, 0.17], "Ge17": [9.13, 2.83, 5.31], "Ge18": [10.7, 12.34, -0.37], "Ge19": [7.28, 6.08, 11.42], "Ge20": [8.31, 11.07, 0.79], "Ge21": [4.6, 7.25, 10.76], "Ge26": [3.81, 10.41, 8.47], "Ge28": [9.87, 1.94, 9.72], "Ge29": [11.23, 3.28, 3.26], "Ge30": [7.77, 5.11, 8.5], "Ge34": [10.62, 4.25, 7.7], "O36": [8.22, 1.69, 9.26], "O37": [3.0, 1.28, 2.27], "O38": [5.6, 6.35, 11.88], "O39": [-1.25, 2.73, 8.86], "O41": [6.96, 4.16, 2.45], "O42": [7.55, 3.45, 5.01], "O43": [4.73, 12.19, 3.06], "O44": [7.16, 3.72, 7.65], "O45": [4.62, 12.78, 0.28], "O46": [6.14, 2.27, 0.6], "O47": [1.6, 9.8, 0.12], "O48": [10.05, 4.12, 6.06], "O49": [8.05, 7.54, 10.83], "O50": [9.89, 2.3, 3.83], "O52": [3.45, 0.5, 8.24], "O53": [7.72, 8.51, 2.93], "O54": [1.18, 1.71, 9.23], "O56": [11.09, 10.74, -0.87], "O58": [0.28, 3.19, 5.1], "O59": [2.81, 3.54, 4.14], "O60": [3.36, 2.32, 10.9], "O61": [9.51, 5.18, 8.66], "O64": [5.18, 11.48, 8.37], "O65": [11.99, 2.81, 1.74], "O66": [4.25, 4.18, 1.9], "O67": [1.11, 0.45, 6.65], "O69": [5.65, 0.89, 9.96], "O70": [11.52, 5.33, 0.46], "O71": [0.8, 3.51, 11.42], "O73": [4.35, 8.86, 7.92], "O75": [2.48, 2.89, 6.97], "O76": [0.84, 13.58, 3.73], "O77": [5.21, 4.92, 4.52], "O78": [6.86, 11.4, 1.66], "O79": [9.96, 2.95, 11.15], "O81": [3.06, 10.47, 10.03], "O82": [7.69, 9.23, 8.53], "O84": [5.5, 8.7, 10.36], "O86": [4.28, 6.37, 9.26], "O87": [1.89, 5.38, 5.98], "O88": [3.11, 7.87, 11.38], "O89": [7.33, 6.58, 7.66], "O91": [11.58, 12.87, 1.04], "O92": [10.56, 4.9, 3.05], "O94": [2.04, 11.72, 2.03], "O95": [-1.4, 0.45, 10.51], "O96": [11.66, 6.88, 5.57], "O97": [8.76, 1.59, 6.48], "O98": [5.43, 1.97, 3.37], "O101": [1.57, 13.77, 0.13], "O102": [9.07, 12.53, 0.26], "O103": [3.41, 0.54, 5.03], "O104": [7.61, 6.27, 4.42], "O105": [7.54, 10.37, 11.0], "O106": [6.18, 1.0, 7.3], "O107": [10.39, 7.55, 1.95], "W108": [1.35, 13.25, 1.94]}}, {"charge": "−1", "unpaired_electrons": 1, "carriers": "some trapped elsewhere in the film", "formation_energy_in_r2scan_ev": 3.7, "correction_included_in_hse06_ev": 0.3, "bonds_of_the_added_W": "O at 1.68, O at 1.94, O at 1.97, O at 1.99, O at 2.04 Å", "atoms_with_most_spin": [{"atom": "W108", "spin": 0.75}], "trapped_pairs": [{"what": "a pair of electrons", "mainly_on": [{"atom": "Ge2", "share": 0.49, "from_the_added_atom_angstrom": 3.8, "bonds": "O at 1.81, O at 1.83 Å"}, {"atom": "O56", "share": 0.19, "from_the_added_atom_angstrom": 3.5, "bonds": "Ge at 1.73, Ge at 1.81 Å"}, {"atom": "O47", "share": 0.19, "from_the_added_atom_angstrom": 3.9, "bonds": "Ge at 1.71, Ge at 1.83 Å"}]}], "other_minima": [{"uncorrected_energy_over_this_in_hse06_ev": 0.13, "unpaired_electrons": 1}, {"uncorrected_energy_over_this_in_hse06_ev": 0.41, "unpaired_electrons": 1, "carriers": "some spread over the cell"}], "unpaired_electrons_tried_in_either_method": [1, 3], "starts": {"HSE06": 4, "r²SCAN": 15}, "largest_force_ev_per_angstrom": 0.018, "relaxed_positions_of_atoms_that_moved_over_0.15_angstrom": {"Ge1": [7.44, 2.2, 7.68], "Ge2": [0.67, 11.08, -1.29], "Ge3": [5.55, 3.11, 1.97], "Ge10": [4.08, 0.73, 3.38], "Ge11": [1.53, 1.79, 10.86], "Ge12": [1.61, 12.93, 5.05], "Ge14": [2.83, 9.66, 11.44], "Ge16": [11.82, 3.57, 0.25], "Ge26": [3.92, 10.45, 8.42], "Ge28": [9.72, 2.13, 9.77], "Ge29": [11.24, 3.31, 3.34], "O36": [8.05, 2.1, 9.3], "O37": [2.96, 1.12, 2.12], "O39": [-1.3, 2.87, 8.96], "O43": [4.75, 12.17, 3.07], "O44": [7.06, 3.91, 7.52], "O45": [4.76, 12.69, 0.28], "O46": [6.05, 2.32, 0.52], "O47": [1.59, 9.87, -0.26], "O49": [8.13, 7.5, 10.76], "O50": [9.92, 2.3, 3.92], "O54": [1.08, 1.64, 9.18], "O56": [11.25, 11.1, -0.61], "O59": [2.73, 3.54, 4.13], "O61": [9.44, 5.3, 8.64], "O62": [4.21, 10.1, 1.1], "O64": [5.26, 11.55, 8.17], "O65": [12.08, 2.93, 1.87], "O69": [5.64, 0.86, 9.94], "O70": [11.58, 5.31, 0.48], "O71": [0.75, 3.24, 11.5], "O75": [2.49, 2.8, 6.97], "O76": [0.68, 13.6, 3.78], "O77": [5.15, 4.85, 4.53], "O78": [6.8, 11.07, 1.65], "O79": [9.88, 3.03, 11.26], "O81": [3.39, 10.6, 10.05], "O82": [7.81, 9.31, 8.51], "O88": [3.17, 7.93, 11.28], "O89": [7.25, 6.7, 7.7], "O91": [11.35, 13.43, 1.09], "O94": [1.59, 11.48, 2.07], "O95": [-1.78, 0.56, 10.49], "O97": [8.72, 1.69, 6.58], "O98": [5.32, 1.96, 3.29], "O101": [1.45, 13.36, -0.08], "O102": [8.91, 12.58, 0.42], "O103": [3.34, 0.54, 4.96], "O105": [7.81, 10.33, 11.01], "O106": [6.09, 1.18, 7.28], "W108": [1.21, 13.11, 1.92]}}]}